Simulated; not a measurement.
{"material": "amorphous SiO₂/largely crystalline HfO₂ with an oxide layer of 75% Al and 25% Sn", "family": "dipole layers between amorphous silica and largely crystalline hafnia", "design": {"dopant": "Sn", "codopant": "Al", "share": 75}, "added_cations_1e14_per_cm2": {"Al": 5.44, "Sn": 1.81}, "method": "Learned potentials made this structure. NEP89 quenched the two films, and PET-MAD relaxed them, and then, with every mass set to 25 u, melted the middle of the stack at 5000 K, held it at 3200 K for 4.5 ps, cooled it to 1400 K in 9 ps and then to 100 K, and relaxed it. r²SCAN at 500 eV (PAW, Γ point, dipole correction) then relaxed it for up to 12 steps, towards 0.12 eV/Å. Atoms tagged 0 stayed where the potentials put them, and those tagged 2 moved as one body. The undoped stacks' and crystalline oxides' values were calculated beforehand in the DFT code, with the same PAW files. A threshold shift is the vacuum step of a blank, which is the same stack with a layer of HfO₂, less this stack's.", "check_against_measurements": "This method missed its check: for six elements, differences between mean shifts were 0.32 V off, where 0.25 was allowed and predicting no change gives 0.44. That supports a large change's direction, and not its size. The other quantities are unchecked. Measured with Al alone, in other stacks: +40 mV for each 10¹⁴/cm² (Suarez-Segovia et al., IEEE Electron Device Letters), and +0.12 V for 0.56 nm of its oxide (Zheng et al., IEEE Transactions on Electron Devices, 2022). No measured shift was compared for Sn.", "limits": "There is no silicon channel, gate metal or fixed charge, and the layer was put at the interface by hand. The potentials have no explicit long-range electrostatics. PET-MAD's energies favour large dipoles more than r²SCAN's do, so it probably exaggerates differences between layers. The slab's free faces can set its gap. The melt's height is fixed by an assumed volume for each oxide, which the added thickness mostly repeats.", "note": "This is one small glass. Its step scatters from glass to glass by 0.6 to 1.2 V, depending on the layer, so only the mean of many is a prediction. A state's shares are as the DFT code divides it among the atoms, and another division would give other shares.", "zero_of_the_shifts": "The blank only adds HfO₂ to HfO₂, which should shift nothing, yet its vacuum step lies 0.26 ± 0.05 V from that of the stack with no layer, for an unknown cause. So the zero of these shifts is unsure by about that much, and those from the blank were mostly more negative than the measured ones. This layer's mean shift is negative from the blank and positive from the stack with no layer, so the calculation doesn't show which way it moves a threshold.", "threshold_shift_of_all_cells_V": {"mean": -0.05, "standard_error": 0.076, "cells": 117, "mean_from_the_stack_with_no_layer": 0.253}, "r2SCAN": {"vacuum_step_hafnia_less_silica_eV": -1.915, "slab_gap_eV": 3.928, "highest_filled_state_shares": {"O": 0.95, "Si": 0.02, "Hf": 0.01, "Al": 0.01, "Sn": 0.01}, "lowest_empty_state_shares": {"O": 0.59, "Si": 0.03, "Hf": 0.08, "Al": 0.06, "Sn": 0.25}, "threshold_shift_V": 0.235, "largest_force_left_eV_per_angstrom": 0.079, "dopants": {"Al": {"effective_coordination_number": 4.24, "oxygen_bond_angstrom": 1.802, "share_of_its_oxygens_on_Si": 0.21, "share_of_its_oxygens_on_Hf": 0.83}, "Sn": {"effective_coordination_number": 4.82, "oxygen_bond_angstrom": 2.017, "share_of_its_oxygens_on_Si": 0.4, "share_of_its_oxygens_on_Hf": 0.4}}, "Si_O_Si_bridges": 43, "oxygens_on_one_Si": 10, "O_O_bonds": 0}, "structure_from_the_learned_potentials": {"cell_angstrom": [10.5, 10.5, 29.0], "elements": "O O Si O O Si O Si Si O O O Si O O O O O O O O O O Si O O O O O Si Si O Si Si O O O O Si O O O O Si Si O Si Si Si O O Si Si O Si O O O Si O O O Si O Si O O Si O O O Si O O Hf O O O Hf O Hf O O O O O O Hf O O Hf O O O O O Hf O Hf O Hf O Hf O Hf Hf O Hf Hf Hf O Hf O O Hf O O Hf O Hf O Hf O O O O O O O O Hf Hf O Hf O O O O Hf O Hf O O O O O O O O O O O O Al O Al O Al Al Sn Al Sn Al O O", "tags": "101110010000011110111100011001100101111000100010100000101101001000011010121221211211122112111121122211222212222121212122112212211112111222211212111111111111111111111", "positions_angstrom": [[7.207, 7.464, 11.948], [4.267, 9.809, 8.886], [1.947, 1.996, 11.322], [3.339, 4.393, 16.077], [0.224, 5.422, 15.192], [1.011, 0.326, 6.838], [6.202, 9.382, 6.965], [6.374, 0.132, 11.687], [4.406, 6.244, 7.307], [1.91, 1.123, 5.737], [3.037, 5.492, 7.698], [6.726, 3.792, 5.278], [10.164, 8.204, 6.726], [0.939, 6.191, 10.281], [6.331, 0.332, 13.26], [2.878, 1.162, 12.39], [8.609, 2.875, 11.698], [7.624, 4.59, 7.696], [2.477, 9.589, 10.765], [1.775, 3.591, 11.714], [0.398, 1.501, 11.372], [2.633, 1.478, 9.911], [8.337, 10.475, 7.956], [10.288, 6.881, 9.267], [7.386, 8.302, 9.004], [2.014, 4.055, 9.427], [7.608, 9.738, 11.096], [5.408, 3.419, 7.559], [9.9, 5.67, 8.261], [3.399, 10.135, 12.023], [6.612, 6.906, 13.343], [10.489, 1.35, 7.544], [3.357, 1.663, 6.264], [1.913, 4.948, 10.765], [8.288, 2.269, 6.624], [10.263, 2.815, 13.754], [3.156, 5.657, 11.561], [3.266, 6.445, 14.162], [7.845, 8.21, 10.604], [9.252, 4.658, 5.774], [2.946, 2.609, 7.545], [0.332, 9.541, 6.113], [4.894, 10.04, 11.391], [2.288, 4.052, 7.873], [7.985, 3.82, 6.306], [8.599, 2.178, 9.26], [7.607, 2.611, 10.464], [4.647, 9.438, 7.345], [2.817, 10.423, 9.394], [0.233, 6.815, 6.091], [1.908, 10.267, 8.063], [6.268, 4.406, 8.549], [8.918, 1.454, 7.862], [4.84, 5.424, 5.941], [4.419, 3.652, 15.115], [10.433, 8.205, 8.34], [3.344, 9.304, 13.385], [6.685, 3.891, 10.011], [7.622, 9.087, 7.619], [9.234, 7.387, 10.422], [4.16, 0.255, 6.492], [5.475, 5.844, 8.516], [9.759, 1.962, 12.432], [4.175, 7.852, 7.098], [10.364, 5.351, 6.729], [8.543, 8.26, 6.566], [1.026, 4.237, 6.872], [3.929, 5.506, 12.985], [5.491, 5.868, 12.795], [4.233, 2.712, 5.348], [6.502, 1.52, 10.86], [5.255, 3.833, 5.963], [8.366, 9.859, 18.456], [6.71, 0.733, 23.662], [6.786, 2.627, 19.583], [6.714, 4.233, 23.672], [1.459, 0.731, 23.663], [7.941, 4.476, 19.256], [2.755, 9.474, 23.294], [8.267, 4.759, 16.556], [6.642, 5.978, 19.529], [9.481, 2.481, 21.903], [7.328, 2.006, 15.076], [8.716, 2.125, 19.278], [0.686, 2.501, 18.103], [9.152, 7.733, 23.715], [6.759, 5.98, 21.71], [6.092, 6.357, 16.239], [5.618, 4.209, 20.156], [6.755, 9.483, 21.705], [1.381, 5.983, 19.516], [0.399, 0.654, 20.011], [5.136, 5.549, 18.034], [2.804, 7.827, 19.245], [6.76, 2.49, 21.708], [2.249, 5.792, 17.655], [9.592, 3.956, 18.282], [1.507, 5.977, 21.71], [2.757, 2.477, 23.296], [6.711, 7.734, 23.664], [6.726, 9.389, 19.58], [6.26, 2.347, 17.646], [8.007, 9.48, 23.289], [4.227, 9.476, 21.903], [0.093, 0.731, 22.189], [8.008, 2.479, 23.293], [1.91, 8.136, 15.657], [8.008, 5.98, 23.296], [2.756, 5.975, 23.298], [0.092, 7.73, 22.19], [3.901, 7.727, 23.72], [4.297, 0.832, 17.466], [3.905, 4.225, 23.722], [2.808, 4.43, 19.615], [5.342, 7.727, 22.193], [0.321, 7.786, 20.046], [4.23, 5.978, 21.91], [9.822, 0.839, 18.208], [1.459, 7.727, 23.666], [0.096, 4.23, 22.193], [5.294, 10.254, 15.817], [1.716, 9.476, 19.672], [9.152, 0.728, 23.714], [9.479, 9.481, 21.897], [9.386, 7.593, 16.364], [3.9, 0.722, 23.716], [1.51, 2.487, 21.709], [5.866, 4.325, 15.607], [0.314, 4.19, 20.037], [5.976, 0.778, 20.05], [3.971, 8.829, 15.171], [5.346, 4.23, 22.197], [10.423, 0.292, 16.111], [2.032, 2.508, 19.548], [2.911, 0.547, 19.182], [4.232, 2.48, 21.909], [1.506, 9.478, 21.706], [9.155, 4.228, 23.716], [5.341, 0.728, 22.19], [5.408, 7.675, 19.968], [9.294, 7.842, 18.308], [1.463, 4.23, 23.671], [7.163, 7.073, 17.696], [9.48, 5.98, 21.906], [5.086, 9.554, 18.341], [10.179, 5.938, 18.329], [0.505, 9.357, 18.016], [4.43, 7.505, 16.708], [5.762, 7.739, 14.522], [4.574, 2.064, 15.349], [3.995, 3.984, 13.592], [3.589, 2.675, 18.095], [2.841, 10.298, 16.476], [1.199, 9.575, 16.37], [7.972, 7.659, 19.886], [7.243, 3.224, 16.382], [7.69, 6.283, 14.439], [4.368, 7.891, 18.466], [3.619, 4.519, 17.958], [1.961, 6.089, 15.686], [9.138, 6.048, 15.554], [9.344, 1.547, 14.98], [5.917, 1.003, 14.748], [9.167, 0.636, 13.198], [9.001, 2.378, 16.846]]}, "structure_after_r2SCAN": {"cell_angstrom": [10.5, 10.5, 29.0], "elements": "O O Si O O Si O Si Si O O O Si O O O O O O O O O O Si O O O O O Si Si O Si Si O O O O Si O O O O Si Si O Si Si Si O O Si Si O Si O O O Si O O O Si O Si O O Si O O O Si O O Hf O O O Hf O Hf O O O O O O Hf O O Hf O O O O O Hf O Hf O Hf O Hf O Hf Hf O Hf Hf Hf O Hf O O Hf O O Hf O Hf O Hf O O O O O O O O Hf Hf O Hf O O O O Hf O Hf O O O O O O O O O O O O Al O Al O Al Al Sn Al Sn Al O O", "tags": "101110010000011110111100011001100101111000100010100000101101001000011010121221211211122112111121122211222212222121212122112212211112111222211212111111111111111111111", "positions_angstrom": [[7.183, 7.48, 11.892], [4.267, 9.809, 8.886], [1.952, 2.024, 11.293], [3.308, 4.251, 15.886], [0.214, 5.294, 15.026], [1.011, 0.326, 6.838], [6.202, 9.382, 6.965], [6.413, 0.127, 11.699], [4.406, 6.244, 7.307], [1.91, 1.123, 5.737], [3.037, 5.492, 7.698], [6.726, 3.792, 5.278], [10.164, 8.204, 6.726], [0.94, 6.2, 10.274], [6.372, 0.005, 13.286], [2.802, 1.17, 12.408], [8.725, 3.067, 11.635], [7.624, 4.59, 7.696], [2.474, 9.606, 10.747], [1.758, 3.617, 11.714], [0.403, 1.546, 11.254], [2.694, 1.497, 9.914], [8.337, 10.475, 7.956], [10.288, 6.881, 9.267], [7.386, 8.302, 9.004], [1.966, 4.031, 9.413], [7.603, 9.752, 11.018], [5.408, 3.419, 7.559], [9.9, 5.67, 8.261], [3.394, 10.184, 11.988], [6.611, 6.844, 13.252], [10.489, 1.35, 7.544], [3.357, 1.663, 6.264], [1.899, 4.947, 10.73], [8.288, 2.269, 6.624], [10.318, 2.723, 13.725], [3.202, 5.632, 11.431], [3.294, 6.345, 14.042], [7.852, 8.218, 10.577], [9.252, 4.658, 5.774], [2.946, 2.609, 7.545], [0.332, 9.541, 6.113], [4.877, 10.233, 11.333], [2.288, 4.052, 7.873], [7.985, 3.82, 6.306], [8.599, 2.178, 9.26], [7.66, 2.676, 10.484], [4.647, 9.438, 7.345], [2.829, 10.442, 9.384], [0.233, 6.815, 6.091], [1.908, 10.267, 8.063], [6.268, 4.406, 8.549], [8.918, 1.454, 7.862], [4.84, 5.424, 5.941], [4.392, 3.518, 14.919], [10.433, 8.205, 8.34], [3.384, 9.289, 13.309], [6.676, 3.896, 10.011], [7.622, 9.087, 7.619], [9.242, 7.39, 10.423], [4.16, 0.255, 6.492], [5.475, 5.844, 8.516], [9.789, 2.029, 12.327], [4.175, 7.852, 7.098], [10.364, 5.351, 6.729], [8.543, 8.26, 6.566], [1.026, 4.237, 6.872], [3.965, 5.432, 12.848], [5.519, 5.803, 12.668], [4.233, 2.712, 5.348], [6.626, 1.602, 11.071], [5.255, 3.833, 5.963], [8.317, 9.705, 18.288], [6.677, 0.582, 23.481], [6.756, 2.481, 19.406], [6.68, 4.081, 23.491], [1.426, 0.58, 23.482], [7.914, 4.322, 19.089], [2.722, 9.322, 23.112], [8.24, 4.616, 16.386], [6.611, 5.815, 19.352], [9.448, 2.33, 21.722], [7.282, 1.893, 14.898], [8.675, 1.972, 19.102], [0.644, 2.341, 17.922], [9.119, 7.582, 23.534], [6.726, 5.828, 21.529], [6.07, 6.202, 16.102], [5.579, 4.058, 19.976], [6.722, 9.332, 21.524], [1.35, 5.847, 19.327], [0.326, 0.495, 19.838], [5.162, 5.32, 17.821], [2.74, 7.7, 19.101], [6.726, 2.338, 21.527], [2.246, 5.668, 17.482], [9.555, 3.8, 18.102], [1.474, 5.826, 21.529], [2.724, 2.326, 23.115], [6.678, 7.583, 23.482], [6.689, 9.237, 19.409], [6.219, 2.223, 17.47], [7.974, 9.328, 23.108], [4.194, 9.324, 21.722], [0.06, 0.58, 22.008], [7.975, 2.328, 23.112], [1.901, 7.991, 15.505], [7.974, 5.828, 23.114], [2.723, 5.823, 23.117], [0.059, 7.578, 22.008], [3.868, 7.576, 23.539], [4.228, 0.695, 17.339], [3.872, 4.074, 23.541], [2.777, 4.3, 19.433], [5.308, 7.576, 22.011], [0.267, 7.645, 19.865], [4.197, 5.826, 21.728], [9.764, 0.686, 18.022], [1.426, 7.575, 23.484], [0.063, 4.079, 22.012], [5.253, 10.138, 15.762], [1.648, 9.355, 19.494], [9.119, 0.576, 23.533], [9.446, 9.33, 21.716], [9.404, 7.465, 16.201], [3.867, 0.57, 23.535], [1.477, 2.336, 21.528], [5.84, 4.184, 15.41], [0.292, 4.025, 19.851], [5.938, 0.636, 19.871], [3.949, 8.696, 15.072], [5.313, 4.078, 22.016], [10.343, 0.121, 15.909], [1.975, 2.391, 19.378], [2.86, 0.425, 19.06], [4.199, 2.328, 21.728], [1.472, 9.327, 21.525], [9.122, 4.077, 23.535], [5.308, 0.576, 22.009], [5.361, 7.506, 19.782], [9.252, 7.7, 18.139], [1.43, 4.078, 23.49], [7.18, 6.914, 17.527], [9.447, 5.829, 21.725], [5.02, 9.424, 18.224], [10.155, 5.784, 18.154], [0.452, 9.229, 17.835], [4.42, 7.368, 16.613], [5.746, 7.632, 14.442], [4.526, 1.931, 15.147], [4.014, 3.892, 13.395], [3.522, 2.54, 17.912], [2.777, 10.15, 16.358], [1.136, 9.42, 16.186], [7.924, 7.51, 19.726], [7.194, 3.103, 16.204], [7.68, 6.176, 14.317], [4.298, 7.797, 18.337], [3.594, 4.369, 17.774], [1.952, 5.947, 15.517], [9.128, 5.92, 15.404], [9.289, 1.417, 14.812], [5.883, 0.851, 14.663], [9.089, 0.686, 12.966], [8.952, 2.226, 16.673]]}, "run_times": ["melt and quench of 2 cells with the learned potential PET-MAD, 64 runs (165 atoms): 2,051 to 6,573 s each on 4 vCPUs (AMD EPYC, Intel Xeon).", "r²SCAN relaxation, 127 runs (165 atoms): 98 to 1,062 s each on 16 vCPUs (AMD EPYC, Intel Xeon).", "HSE06 single point, 3 runs (165 atoms): 389 to 684 s each on 16 vCPUs (AMD EPYC)."]}